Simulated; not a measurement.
{"formula": "ZrNiPd2", "space_group": "P4/mmm", "property": "Bader charges", "method": {"name": "r²SCAN, with Bader's analysis of the density", "program": "our DFT code", "known_error": "In our tests on over 100 crystals, our DFT code's and VASP's mean charges of an element differed by 0.01 e in the median, and by about 0.3 e at most, in perchlorates, where our DFT code's match a calculation with all the electrons."}, "notes": ["A Bader charge is not an oxidation state: in a salt it's usually smaller, and in an alloy it also counts how the atoms share the space.", "Our own script averages the atoms' charges, and gives any maximum of the density on a bond between two like atoms of a non-metal or metalloid to those atoms.", "Electrons between the atoms, as in an electride, count as an atom's unless the density has a maximum there."], "values": {"mean_charges_e": {"Zr": 1.74, "Ni": -0.32, "Pd": -0.71}, "mean_basin_volumes_Å3": {"Zr": 12.4, "Ni": 13.3, "Pd": 17.2}}, "structure": {"cell": {"a": 3.909, "c": 3.928}, "sites": [["Zr", "1a", 0, 0, 0], ["Ni", "1c", 0.5, 0.5, 0], ["Pd", "2e", 0, 0.5, 0.5]], "relaxed_in": "r²SCAN", "starting_structure": "a calculated one from the Alexandria database"}, "ground_state": {"method": "r²SCAN", "program": "our DFT code", "energy_above_hull_meV_per_atom": 71, "magnetic_order": "none"}, "run_times": {"this_property": ["Our DFT code, r²SCAN single point with Bader charges (4 atoms, 3,528 k-points): 20 s on 4 vCPUs (AMD EPYC)."]}}